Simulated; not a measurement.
{"material": "amorphous Nd₀.₆Ga₀.₄O₀.₉₁N₀.₃₉ on InP", "family": "amorphous insulators on silicon, germanium and other cubic channels", "design": {"channel": "InP", "host": "Nd", "guest": "Ga", "share": 0.4, "nitrogen": 0.3}, "what": "one cell of amorphous Nd₀.₆Ga₀.₄O₀.₉₁N₀.₃₉", "formula": "Ga18Nd27N17O42", "method": "Quenched from the melt with the learned potential PET-MAD, which also gave the vibrations, and relaxed with its cell in r²SCAN (our DFT code). The gap with vibrations is from one snapshot, so its difference from the gap at rest is noisy. A gap is at Γ. It passes over one filled level for every 20 anions, and up to as many empty ones that are spread over fewer than ten atoms. The optical permittivity is from r²SCAN in VASP.", "check_against_measurements": {"summary": "This method failed its check, against internal photoemission from one group on 12 channels and photoemission from seven groups on silicon. Between channels, a change in the insulator's conduction edge over the channel's valence edge was 0.68 eV off (root mean square), where 0.5 was allowed and predicting no change gives 0.70. A change of insulator was 0.69 eV off for electrons, against 0.64, and 0.87 for holes, against 0.92. Without silica, both were about twice as far off as predicting no change. Against internal photoemission, the conduction edges of insulators other than silica lay 0.5 eV too low on silicon, on average, and 0.5 eV too high on germanium. Barriers for holes were 0.7 eV too high on average, and Al₂O₃'s and HfO₂'s on silicon 0.9 to 2.3 eV too high. Nine of the alloy channels weren't compared, SiGe among them. The channel's gap, which the barrier for electrons subtracts, is unchecked, as are the density, the permittivity and the bonds.", "properties": {}}, "known_limit": "Where our DFT code holds a lanthanide's 4f shell in the core, it uses pslibrary's PAW files with an added f projector. That projector was set by agreement with VASP, so a repeat in VASP isn't wholly independent.", "caveats": ["The learned potential treated Nd as La. DFT has Nd with its 4f shell in the core, so the edges leave out any 4f levels.", "By our own rule, a cell is partly crystallised if its cations' strongest Bragg peak is over half a perfect crystal's. Glassy ones have 0.15 to 0.4 of it, and some lie between.", "The hybrid's gaps of these glasses can miss those of real films by about 2 eV either way. Silica's is 9.9 eV against a measured 8.9 (Afanas'ev and Stesmans, 2000)."], "quench_ps": 13.8, "partly_crystallised": false, "density_g_cm3": 6.355, "optical_permittivity_zz": 4.804, "gap_ev": {"r2scan": 2.381, "hse06": 3.187, "dielectric_dependent_pbe0": 3.587, "dielectric_dependent_pbe0_with_vibrations": 3.331}, "cations": {"Ga": {"anions_around": 4.111, "median_bond_angstrom": 1.922}, "Nd": {"anions_around": 6.481, "median_bond_angstrom": 2.455}}, "largest_force_left_ev_angstrom": 0.029, "structure_from_learned_potential": {"lattice_angstrom": [[11.875, 0.0, 0.0], [0.0, 11.875, 0.0], [0.0, 0.0, 11.875]], "sites_fractional": [["Ga", 0.1028, 0.0517, 0.5141], ["Ga", 0.1411, 0.1666, 0.8913], ["O", 0.7136, 0.0809, 0.3169], ["Nd", 0.9397, 0.3438, 0.046], ["O", 0.6059, 0.846, 0.1896], ["O", 0.6419, 0.4494, 0.6411], ["N", 0.2936, 0.0432, 0.1081], ["Nd", 0.8064, 0.8722, 0.1186], ["O", 0.9131, 0.0043, 0.2337], ["Nd", 0.8076, 0.4269, 0.3045], ["Ga", 0.5038, 0.7583, 0.2639], ["O", 0.1463, 0.9123, 0.2544], ["Nd", 0.7716, 0.4502, 0.805], ["Nd", 0.0063, 0.7009, 0.9623], ["Ga", 0.5725, 0.6362, 0.82], ["Ga", 0.2332, 0.7933, 0.2069], ["O", 0.1784, 0.6865, 0.3114], ["O", 0.8734, 0.5088, 0.1389], ["O", 0.0903, 0.2132, 0.0367], ["N", 0.2783, 0.7549, 0.6352], ["O", 0.7792, 0.3127, 0.949], ["Ga", 0.7911, 0.7788, 0.8206], ["Nd", 0.679, 0.9088, 0.4049], ["N", 0.4837, 0.0125, 0.925], ["Nd", 0.4087, 0.1624, 0.7788], ["O", 0.9948, 0.731, 0.1484], ["N", 0.6, 0.5333, 0.9376], ["Nd", 0.9946, 0.8156, 0.3412], ["Nd", 0.4362, 0.4515, 0.2723], ["O", 0.366, 0.8282, 0.2849], ["O", 0.3504, 0.2445, 0.3393], ["N", 0.8762, 0.255, 0.2153], ["O", 0.0137, 0.4574, 0.3745], ["O", 0.716, 0.655, 0.7509], ["Nd", 0.0788, 0.549, 0.2084], ["O", 0.217, 0.4057, 0.2266], ["Nd", 0.4443, 0.4068, 0.5875], ["Nd", 0.0725, 0.0314, 0.1162], ["O", 0.1111, 0.134, 0.3614], ["O", 0.2706, 0.2566, 0.8993], ["N", 0.513, 0.2146, 0.5844], ["N", 0.8831, 0.0476, 0.7576], ["Nd", 0.3197, 0.6937, 0.4549], ["Nd", 0.6577, 0.6398, 0.5583], ["O", 0.4905, 0.6068, 0.6722], ["O", 0.6415, 0.4395, 0.1801], ["O", 0.7821, 0.8293, 0.5768], ["Nd", 0.9026, 0.1431, 0.3974], ["Nd", 0.3019, 0.9226, 0.9513], ["O", 0.8034, 0.7945, 0.3068], ["O", 0.2918, 0.2652, 0.6513], ["O", 0.4062, 0.4169, 0.0648], ["Nd", 0.5663, 0.2125, 0.3746], ["Ga", 0.1409, 0.2696, 0.6496], ["O", 0.053, 0.2578, 0.7908], ["Ga", 0.6559, 0.2039, 0.6585], ["Nd", 0.5169, 0.0229, 0.1191], ["O", 0.5049, 0.2163, 0.1594], ["N", 0.0344, 0.186, 0.5701], ["N", 0.8015, 0.2829, 0.6779], ["Ga", 0.7618, 0.9606, 0.6764], ["N", 0.4631, 0.7528, 0.8568], ["N", 0.717, 0.0533, 0.0703], ["Ga", 0.9424, 0.8296, 0.6082], ["O", 0.5906, 0.2328, 0.8139], ["O", 0.5398, 0.7297, 0.4158], ["O", 0.3304, 0.4997, 0.4428], ["O", 0.9729, 0.9548, 0.5032], ["O", 0.9575, 0.9171, 0.9895], ["Ga", 0.9281, 0.1834, 0.6922], ["Nd", 0.5842, 0.3349, 0.0222], ["Ga", 0.365, 0.6852, 0.7412], ["Nd", 0.1458, 0.4477, 0.8309], ["O", 0.9604, 0.5131, 0.7801], ["N", 0.1404, 0.0124, 0.8663], ["O", 0.8071, 0.7168, 0.9686], ["Nd", 0.1835, 0.3321, 0.4012], ["N", 0.9477, 0.8076, 0.7684], ["N", 0.6906, 0.902, 0.8095], ["O", 0.5502, 0.4102, 0.4195], ["O", 0.4869, 0.6294, 0.1799], ["O", 0.8061, 0.5143, 0.5008], ["Ga", 0.7932, 0.1255, 0.1824], ["Ga", 0.5291, 0.9003, 0.8149], ["Ga", 0.9913, 0.9549, 0.8345], ["Nd", 0.7238, 0.1007, 0.8872], ["N", 0.4423, 0.9681, 0.6858], ["O", 0.1336, 0.423, 0.6167], ["O", 0.0052, 0.7206, 0.5178], ["O", 0.7573, 0.2835, 0.4322], ["N", 0.2392, 0.9836, 0.5169], ["O", 0.0856, 0.5133, 0.0054], ["Ga", 0.3077, 0.9068, 0.6299], ["Ga", 0.5165, 0.0485, 0.5688], ["N", 0.6809, 0.057, 0.5846], ["O", 0.2939, 0.5713, 0.8264], ["Ga", 0.751, 0.3755, 0.5558], ["Nd", 0.2928, 0.2532, 0.1073], ["Nd", 0.3847, 0.6004, 0.0015], ["Nd", 0.9911, 0.5388, 0.5695], ["Nd", 0.69, 0.6076, 0.0988], ["Nd", 0.2991, 0.0368, 0.3366], ["O", 0.249, 0.7494, 0.0599], ["O", 0.4963, 0.0188, 0.4131]]}, "structure_after_r2scan": {"lattice_angstrom": [[11.257, 0.219, -0.105], [0.219, 11.921, -0.193], [-0.105, -0.193, 11.807]], "sites_fractional": [["Ga", 0.1131, 0.0372, 0.4969], ["Ga", 0.1296, 0.1536, 0.8748], ["O", 0.6898, 0.0883, 0.3046], ["Nd", 0.9606, 0.3294, 0.0599], ["O", 0.526, 0.8995, 0.2325], ["O", 0.6289, 0.4526, 0.6664], ["N", 0.2813, 0.0571, 0.1305], ["Nd", 0.8632, 0.873, 0.0752], ["O", 0.9008, 0.9898, 0.2548], ["Nd", 0.8136, 0.4104, 0.3174], ["Ga", 0.4859, 0.7616, 0.2751], ["O", 0.1234, 0.9002, 0.2473], ["Nd", 0.7853, 0.4553, 0.8045], ["Nd", 0.0555, 0.6879, 0.928], ["Ga", 0.576, 0.639, 0.824], ["Ga", 0.1847, 0.7655, 0.1925], ["O", 0.1383, 0.6744, 0.3124], ["O", 0.879, 0.4996, 0.1569], ["O", 0.0088, 0.1531, 0.981], ["N", 0.239, 0.7805, 0.6826], ["O", 0.7888, 0.3259, 0.9528], ["Ga", 0.8013, 0.7784, 0.8125], ["Nd", 0.6625, 0.9137, 0.3905], ["N", 0.4551, 0.0118, 0.9324], ["Nd", 0.4124, 0.1565, 0.7982], ["O", 0.0208, 0.7214, 0.1273], ["N", 0.6093, 0.5362, 0.9407], ["Nd", 0.9683, 0.8074, 0.3306], ["Nd", 0.4549, 0.4912, 0.2988], ["O", 0.327, 0.7839, 0.2983], ["O", 0.3554, 0.3184, 0.3325], ["N", 0.8954, 0.2335, 0.229], ["O", 0.009, 0.4561, 0.3721], ["O", 0.7206, 0.6557, 0.7471], ["Nd", 0.0715, 0.534, 0.1991], ["O", 0.1333, 0.3303, 0.1879], ["Nd", 0.4243, 0.4272, 0.5966], ["Nd", 0.0723, 0.0739, 0.1683], ["O", 0.1363, 0.1126, 0.3525], ["O", 0.2455, 0.2508, 0.9309], ["N", 0.5049, 0.2247, 0.5877], ["N", 0.9026, 0.0426, 0.7399], ["Nd", 0.2491, 0.7273, 0.4823], ["Nd", 0.6402, 0.6368, 0.561], ["O", 0.4731, 0.6113, 0.6872], ["O", 0.6489, 0.4531, 0.2011], ["O", 0.7818, 0.8194, 0.5553], ["Nd", 0.8706, 0.1213, 0.4215], ["Nd", 0.2807, 0.9272, 0.9723], ["O", 0.7842, 0.776, 0.2341], ["O", 0.2953, 0.3048, 0.7115], ["O", 0.4006, 0.4385, 0.0931], ["Nd", 0.5486, 0.2227, 0.3796], ["Ga", 0.1552, 0.2703, 0.6389], ["O", 0.0552, 0.2606, 0.7726], ["Ga", 0.6562, 0.2019, 0.6625], ["Nd", 0.5417, 0.0375, 0.1055], ["O", 0.52, 0.224, 0.1552], ["N", 0.0484, 0.1808, 0.5521], ["N", 0.8016, 0.2846, 0.6731], ["Ga", 0.7623, 0.9619, 0.6723], ["N", 0.4673, 0.7617, 0.8698], ["N", 0.7463, 0.042, 0.0565], ["Ga", 0.9477, 0.8212, 0.5964], ["O", 0.6086, 0.2004, 0.82], ["O", 0.5622, 0.7435, 0.4141], ["O", 0.3559, 0.5588, 0.4601], ["O", 0.9714, 0.9456, 0.4915], ["O", 0.0347, 0.8994, 0.967], ["Ga", 0.9369, 0.1834, 0.6786], ["Nd", 0.5992, 0.3603, 0.0399], ["Ga", 0.3483, 0.7004, 0.7629], ["Nd", 0.1648, 0.4276, 0.8389], ["O", 0.9838, 0.5124, 0.7648], ["N", 0.1798, 0.0145, 0.8026], ["O", 0.8336, 0.7149, 0.9579], ["Nd", 0.152, 0.3079, 0.3812], ["N", 0.9597, 0.7991, 0.7544], ["N", 0.6997, 0.9093, 0.8087], ["O", 0.5736, 0.4306, 0.4458], ["O", 0.5148, 0.6467, 0.1759], ["O", 0.8022, 0.5094, 0.5122], ["Ga", 0.7956, 0.1148, 0.1878], ["Ga", 0.528, 0.9086, 0.8225], ["Ga", 0.0242, 0.9421, 0.8084], ["Nd", 0.786, 0.127, 0.893], ["N", 0.4428, 0.9804, 0.6901], ["O", 0.1565, 0.4069, 0.5668], ["O", 0.0277, 0.714, 0.506], ["O", 0.7454, 0.2757, 0.4358], ["N", 0.246, 0.9476, 0.5099], ["O", 0.0787, 0.4936, 0.0014], ["Ga", 0.2807, 0.9314, 0.6685], ["Ga", 0.5084, 0.0581, 0.5719], ["N", 0.6884, 0.0567, 0.568], ["O", 0.2696, 0.5872, 0.8469], ["Ga", 0.7194, 0.3799, 0.5547], ["Nd", 0.314, 0.2603, 0.1219], ["Nd", 0.4037, 0.6095, 0.0077], ["Nd", 0.999, 0.5347, 0.5646], ["Nd", 0.7219, 0.6202, 0.1126], ["Nd", 0.3144, 0.9817, 0.3203], ["O", 0.2494, 0.7419, 0.0518], ["O", 0.4859, 0.0373, 0.4167]]}, "run_times": ["r²SCAN and HSE06 on the channel's crystal in our DFT code (8 atoms): 28 s on 16 vCPUs (AMD EPYC).", "melt, quench and vibrations of the glass with PET-MAD, 6 runs (104 atoms): 2,461 to 2,676 s each on 4 vCPUs (AMD EPYC).", "r²SCAN relaxation of the glass in our DFT code, 6 runs (104 atoms): 137 to 1,265 s each on 16 vCPUs (AMD EPYC, Intel Xeon).", "levels of the glass in our DFT code, once with HSE06 and twice with dielectric-dependent PBE0, 6 runs (104 atoms): 295 to 627 s each on 16 vCPUs (AMD EPYC, Intel Xeon).", "melt and quench of the insulator on the channel with PET-MAD, 10 runs (248 atoms): 745 to 1,504 s each on 16 vCPUs (AMD EPYC, Intel Xeon).", "r²SCAN relaxation of the stack in our DFT code, 10 runs (248 atoms): 373 to 934 s each on 16 vCPUs (AMD EPYC, Intel Xeon)."]}